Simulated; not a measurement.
{"step": "BHCl* → BH* + Cl*", "face": "Ir(111)", "about": "Part of a network of reactions for the thermal atomic layer deposition of Ir on itself. The slab was cut from the crystal at rev-vdW-DF2's lattice (a = 3.859 Å), and is 11.1 Å thick, with its lowest 67% of atoms held. In rev-vdW-DF2's tests of this slab with Cl, CO and an adatom, a finer k-mesh than the energies' moved an energy of adsorption by up to 0.02 eV (1.0%), a wider cell (where the site was the same) by 0.05 eV (2.3%), and more held layers by 0.06 eV (2.9%), where the percentages are of those energies' mean size.", "method": "Plane-wave PAW DFT in our DFT code. rev-vdW-DF2 made the structures and vibrations, from starts that learned potentials proposed, and r²SCAN+rVV10, optB88-vdW and RPBE are single points on those structures. optB88-vdW is close kin to rev-vdW-DF2, so their agreement shows little, and RPBE has no dispersion, so it binds large fragments too weakly. A star marks what is adsorbed. Each fragment is alone in its cell on a clean face, where a film that grows is crowded and rough. Energies are electronic, with no zero-point energy unless they say so. The slab is Ir96, with its lowest 64 atoms held, in a cell of 1.03 nm² by 27.5 Å, with a dipole correction. Its k-mesh is 2×2 shifted for structures and 3×3 shifted for energies, which are extrapolated from a Gaussian smearing of 0.2 eV. Each energy had a search for lower electronic states. rev-vdW-DF2's also tested for a magnet, and the other methods have spin only where it found one. Wavenumbers are with the slab held still, so by the reduced mass the stretch of a bond to one of its atoms is too low, by up to about half where that atom is much the lighter. Reactants and products are each at their lowest found, and apart, from runs that aren't among those timed here. Atoms count as bonded within 1.22 times the sum of their covalent radii plus 0.1 Å, and hollows of different stacking aren't told apart.", "search": "The learned potential PET-MAD began 18 scans and 40 guesses with the bonds half made, and refined the lowest, which it also tried at 24 other places. Another learned potential climbed from 32 copies of the lowest tops. DFT tried 1 of the lowest paths, and a lower one may exist. Moves between sites and conformers are taken to be faster than the step. One calculator jumped between all these structures, which is the likely cause of any warning on its trajectory's energy.", "known_errors": ["Against 15 barriers of small molecules on Ru, Rh, Ir and NiAl, derived from measurements (three are those of functionals that match molecular beams, one of them RPBE), the mean absolute error was 0.41 eV (46% of the mean size) in rev-vdW-DF2, 0.50 (55%) in r²SCAN+rVV10, 0.35 (39%) in optB88-vdW and 0.16 (18%) in RPBE. On average rev-vdW-DF2 put the 7 from the gas 0.56 eV (77%) too low, the 5 splittings on the surface 0.29 eV (31%) too low and the 3 recombinations 0.28 eV (22%) too high. In rev-vdW-DF2, 29 differences between them of over 0.2 eV (0.87 on average) were 58% off, and 86% had the right sign. So rev-vdW-DF2 missed our pass mark (0.2 eV and 25%, with differences under 50% off and 85% right in sign). RPBE met it. Trends between faces are barely tested. No measured case had a halogen, a precursor or a large ligand, or was on Mo or a silicide.", "A random 162 steps were searched again on PET-MAD alone, about three times as hard and from another seed. In rev-vdW-DF2 its top was over 0.1 eV lower (about 14% of a typical barrier) in 24, and that much higher in 11. Only 10 of the lower ones were converged saddles that lead to the products, and those were at most 0.5 eV lower.", "As a test of the program alone, VASP made r²SCAN+rVV10 single points on the same structures for 1099 steps of smaller fragments without spin. Its barriers differed from our DFT code's by a mean 0.004 eV (0.6% of their mean size), and by at most 0.03."], "outcome": "The top is a saddle that was converged on DFT's forces, with a negative curvature along its mode. DFT relaxations from its two sides gave the structures before and after it. Those could stop at 0.05 eV/Å, so either may be a shelf and no true minimum.", "top_above_the_reactants_eV": {"rev-vdW-DF2": 0.1, "r²SCAN+rVV10": 0.09, "optB88-vdW": 0.08, "RPBE": 0.1, "range": "0.02 eV, of values near zero (0.02 eV without RPBE)"}, "reaction_energy_eV": {"rev-vdW-DF2": -0.61, "r²SCAN+rVV10": -0.75, "optB88-vdW": -0.54, "RPBE": -0.49, "range": "0.26 eV, 44% of their mean size (0.21 eV without RPBE)", "signs": "agree"}, "rates": {"about": "By transition-state theory, at kT/h over the highest in free energy of the top and the two sides, with no tunnelling, diffusion or count of equivalent paths. Where two fragments meet, a constant is per site, and is to be multiplied by both coverages. The adsorbate's atoms vibrate harmonically on a rigid slab, with imaginary modes and those under 50 cm⁻¹ raised to that, which understates the entropy of what is loosely bound.", "°C": [200, 300, 400], "forward": {"rev-vdW-DF2_zero_point_change_to_the_top_eV": -0.02, "rev-vdW-DF2_prefactor_over_the_top_at_300_°C_per_s": "1.0e+13", "log10_rate_constant_per_s": {"rev-vdW-DF2": [12.1, 12.3, 12.4], "r²SCAN+rVV10": [12.2, 12.4, 12.5], "optB88-vdW": [12.3, 12.5, 12.6], "RPBE": [12.1, 12.3, 12.5], "range": [0.2, 0.2, 0.2], "range_without_RPBE": [0.2, 0.2, 0.2]}}, "backward": {"rev-vdW-DF2_zero_point_change_to_the_top_eV": -0.01, "rev-vdW-DF2_prefactor_over_the_top_at_300_°C_per_s": "1.3e+13", "log10_rate_constant_per_s": {"rev-vdW-DF2": [5.7, 7.0, 7.9], "r²SCAN+rVV10": [4.3, 5.9, 7.0], "optB88-vdW": [6.6, 7.7, 8.5], "RPBE": [7.0, 8.1, 8.8], "range": [2.7, 2.2, 1.8], "range_without_RPBE": [2.3, 1.8, 1.5]}}}, "in_rev-vdW-DF2": {"apart": {"BHCl*": "B to 2 Ir; Cl to 1 Ir", "BH*": "B to 3 Ir", "Cl*": "Cl to 3 Ir"}, "along_the_path": {"before": {"eV_against_the_top_on_the_structures_mesh": -0.1, "parting_B1–Cl3_Å": 1.94, "bonded": "B to 2 Ir; Cl to 1 Ir"}, "top": {"eV_against_the_top_on_the_structures_mesh": 0.0, "parting_B1–Cl3_Å": 2.38, "bonded": "B to 2 Ir; Cl to 1 Ir"}, "after": {"eV_against_the_top_on_the_structures_mesh": -0.63, "parting_B1–Cl3_Å": 4.76, "bonded": "B to 3 Ir; Cl to 3 Ir"}}, "at_the_top": {"bonds_to_the_slab_Å": {"B1–Ir(s)": [2.09, 2.09], "Cl3–Ir(s)": [2.36]}, "own_bonds_Å": {"B1–H2": 1.2}, "bader_charge_e": 0.02, "bader_charges_e": {"B1": 0.95, "H2": -0.55, "Cl3": -0.38}, "work_function_eV": {"clean": 5.75, "with_it": 5.83}, "d_band_centre_of_the_bonded_atoms_when_clean_eV": -2.13, "largest_move_of_a_slab_atom_Å": 0.1, "wavenumbers_cm-1": "214i 71 72 271 351 550 563 750 2575", "structure_Å": "B1 0.00 0.00 1.64; H2 -0.41 0.24 2.74; Cl3 1.94 -1.12 2.42; Ir(s) -0.67 -1.22 0.08; Ir(s) 0.72 1.19 0.08; Ir(s) 2.14 -1.23 0.07"}}, "run_times": ["a search for a fragment's poses with the learned potential PET-MAD (99 atoms): 144 s on 16 vCPUs (AMD EPYC).", "a search for a step's saddles with the learned potential PET-MAD (99 atoms): 1,449 s on 16 vCPUs (Intel Xeon).", "rev-vdW-DF2 search for a saddle and its ends in our DFT code, with the learned potential PET-MAD choosing the steps (99 atoms): 958 s on 16 vCPUs (Intel Xeon).", "rev-vdW-DF2 relaxation of a slab in our DFT code (96 atoms): 58 s on 16 vCPUs (AMD EPYC).", "rev-vdW-DF2 single point on a slab in our DFT code, with a search for lower electronic states, 3 runs (96 to 99 atoms): 30 to 890 s each on 16 vCPUs (AMD EPYC, Intel Xeon).", "r²SCAN+rVV10 single point on a slab in our DFT code, with a search for lower electronic states, 2 runs (96 to 99 atoms): 206 to 240 s each on 16 vCPUs (AMD EPYC).", "optB88-vdW single point on a slab in our DFT code, with a search for lower electronic states, 2 runs (96 to 99 atoms): 52 to 101 s each on 16 vCPUs (AMD EPYC).", "RPBE single point on a slab in our DFT code, with a search for lower electronic states, 2 runs (96 to 99 atoms): 39 to 75 s each on 16 vCPUs (AMD EPYC).", "searches for saddles and their ends with a learned potential, and not DFT (99 atoms): 9 s on one shared H100.", "rev-vdW-DF2 force constants of an adsorbate by finite differences in our DFT code (99 atoms): 750 s on 16 vCPUs (AMD EPYC)."]}